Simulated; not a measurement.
{"formula": "Mg2(BO3)F", "space_group": "Pnma", "property": "point defect", "of": {"defect": "F on O's site", "site": ["O", "4c", 0.0285, 0.25, 0.8571]}, "method": {"name": "r²SCAN supercell at one k-point, searched from several starting structures in PBEsol, corrected for its size, and set against HSE06's band edges", "program": "VASP 6.6.1, with our DFT code for the band edges and the permittivity, and pydefect 0.10.1 for the correction"}, "notes": ["Charges from +1 to −1 were calculated, in a supercell of 112 atoms whose images lie 11.2 Å apart. There, at one mean-value k-point, away from Γ, VASP relaxed twelve defect structures with PBEsol, and then, with r²SCAN, the best at each charge that the defect held. A relaxation stops, often at its first step in the second functional, once it is predicted to gain under 4 meV more in the first or 8 meV in the second, and that gain is counted. One that runs out of steps may have up to 50 meV left. The size correction (after Kumagai and Oba) uses a static permittivity of 5.9 to 9.1 by axis. Of three sites it is on the one that is lowest at a charge of +1, by 0.37 and 0.47 eV in PBEsol. Its other charges were started only there, and on another site its levels may differ.", "The remaining notes are on the crystal's structure and ground state.", "The gap in r²SCAN is typically 20 to 30% too narrow, by our tests."], "caution": "Some of these results are doubtful; see the notes after them.", "structure": {"cell": {"a": 9.328, "b": 3.091, "c": 9.41}, "sites": [["Mg", "4c", 0.1017, 0.25, 0.1813], ["Mg", "4c", 0.1345, 0.25, 0.57], ["B", "4c", 0.173, 0.25, 0.87], ["O", "4c", 0.0285, 0.25, 0.8571], ["O", "4c", 0.2387, 0.25, 0.0025], ["O", "4c", 0.2569, 0.25, 0.7483], ["F", "4c", 0.0081, 0.25, 0.39]], "relaxed_in": "r²SCAN", "starting_structure": "a measured one from the Crystallography Open Database"}, "values": {"host_band_gap_eV": 6.54, "stable_charges": [1, -1], "transition_levels": [{"charges": "+1/-1", "above_valence_band_eV": 4.75, "below_conduction_band_eV": 1.79}], "formation_energy_with_fermi_level_at_valence_band_top_eV": {"+1": -2.6, "0": 2.48, "-1": 6.91}, "formation_energy_with_fermi_level_in_mid_gap_eV": 0.67, "growth_for_these_energies": {"favours_the_defect": "most", "chemical_potentials_from_elements_at_0_K_eV": {"F": -5.16, "O": -4.58}, "in_equilibrium_with": ["solid Mg₃(BO₃)F₃ from the Materials Project", "solid Mg₅(BO₃)₃F from the Materials Project", "solid B₆O from the Materials Project", "solid MgO from the Materials Project"]}, "opposite_growth": {"chemical_potentials_from_elements_at_0_K_eV": {"F": -3.42, "O": -1.1}, "in_equilibrium_with": ["O₂ gas at 1000 K and 1 bar", "solid Mg₃(BO₃)F₃ from the Materials Project", "solid Mg₅(BO₃)₃F from the Materials Project", "solid MgO from the Materials Project"], "adds_to_formation_energy_eV": 1.74}, "capture_of_a_carrier": {"charge_before": -1, "captures": "hole", "zero_phonon_line_eV": 4.42, "relaxation_energy_eV": 2.3, "mean_phonon_energy_meV": 98, "huang_rhys_factor": 23.5, "classical_barrier_to_nonradiative_capture_eV": 0.49, "emission_peak_if_radiative_eV": 2.13, "emission_width_at_300_K_eV": 1.14}}, "ground_state": {"method": "r²SCAN", "program": "our DFT code", "energy_above_hull_meV_per_atom": 4, "magnetic_order": "none"}, "notes_on_the_results": {"notes": ["Aligned by the mean electrostatic potential, HSE06's valence-band top lies 0.91 eV below r²SCAN's, and its conduction-band bottom 0.25 eV above r²SCAN's, whose gap is 5.38 eV with the supercell's settings. Unless it is said below, a deep level stays put while those edges move, so its depth changes by that edge's shift.", "The level (+1/−1) takes more than one electron at once (negative U), and there the charge 0 lies 0.33 eV higher.", "At a charge of +1, it has 1 B at 1.45 Å and 2 Mg at 2.15 Å, where O had 1 B at 1.35 Å and 2 Mg at 2.00 Å. At a charge of −1, it has 2 Mg at 1.93 Å and 1 B at 2.05 Å, where O had 1 B at 1.35 Å and 2 Mg at 2.00 Å, and 2 B atoms have moved 0.6 to 0.8 Å off their sites.", "These energies put the crystal 4 meV per atom above its competing phases of other formulas, which is within the functional's error, so it is taken as level with them, which narrows the chemical potentials' range or fixes them.", "At a charge of −1 the defect can capture a hole from the valence-band top, which frees 4.42 eV. The atoms then move, by 2.4 amu^½ Å in mass-weighted distance, and give 2.30 eV to phonons, so the emission peaks at 2.13 eV. Of that relaxation, 0.43 eV is the correction for the cell's size, mostly for the ions' polarisation beyond it. The motion and its forces are only those within the cell. By the forces that set off that motion, the phonons' mean energy is 98 meV, and so the Huang–Rhys factor is 24. That makes the band 1.12 eV wide at half its height in the cold, and 1.14 eV at 300 K. The two states' parabolas cross 0.49 eV up, which is the classical barrier to capture without light. Any error in HSE06's gap passes into these energies. This capture is at the level (0/−1), 4.42 eV above the valence-band top and 2.12 eV below the conduction-band bottom. That isn't among the levels above, since the state at a charge of 0 misses being stable by 0.33 eV where it comes nearest. In that state, with one unpaired electron and 43% of the atoms' spin on one B, it has 1 B at 1.61 Å and 2 Mg at 2.05 Å, where O had 1 B at 1.35 Å and 2 Mg at 2.00 Å. Stiff modes rule the phonons' mean energy, so the Huang–Rhys factor is a lower bound. The hole is taken from its band's edge, though by this method it first traps itself in this crystal, by 1.24 eV, which would lower the zero-phonon line by as much. In our tests in GaN, this method's emission peaks were 0.15 to 0.9 eV too low.", "F₂ and O₂ are taken as no richer than at 1000 K and 1 bar, and all else is at 0 K. With the Fermi level less than 2.60 eV above the valence-band top its energy is below zero, so it would form until it had pushed the Fermi level back.", "Only the nearest neighbours are listed, so longer bonds may be left out. HSE06 often makes so wide a gap too narrow, by a few tenths of an eV or, in the widest, by over 2 eV, so levels may lie further from one edge or both than is given, and one just inside the true gap may be missed. The edges' error also passes into the formation energies of charged states, and of those with a shallow or localised carrier."], "on_the_method": {"known_error": "This sort of defect wasn't checked systematically, but donors' levels deeper than 0.1 eV were 0.4 eV from measured ones on average, and anion vacancies' 0.6 eV; formation energies were 0.5 eV off for Schottky and Frenkel pairs, nearly all in halides, and a like calculation of neutral oxygen vacancies was 0.8 eV off."}}, "run_times": {"this_property": ["Our DFT code, r²SCAN single point (28 atoms, 32 k-points): 9 s on 4 vCPUs (AMD EPYC).", "Our DFT code, HSE06 single point with band energies (28 atoms, 24 k-points, bands at 2 k-points): 66 s on 16 vCPUs (AMD EPYC).", "Our DFT code, r²SCAN single point with band energies (28 atoms, 108 k-points, bands at 4 k-points): 21 s on 4 vCPUs (AMD EPYC).", "Our DFT code, r²SCAN DFPT Γ-point phonons, permittivity and Born charges with their ground state (28 atoms, 32 k-points, further k-points of its own for the field's response): 67 s on 16 vCPUs (AMD EPYC).", "pydefect, finite-size charge corrections, 12 runs: 2 to 3 s each on 4 vCPUs (AMD EPYC), summing to 30 s.", "Its runs, timed or not, include those on the perfect crystal, and any on an element, but not those behind its hull of competing phases."]}}